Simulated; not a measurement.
{"formula": "TiN", "space_group": "Fm-3m", "property": "dilute substitutional solute", "of": {"solute": "Al"}, "method": {"name": "r²SCAN supercell, relaxed in a fixed cell and corrected for its strain", "program": "dft", "known_error": "In pure non-magnetic metals, plain r²SCAN missed 22 measured heats of solution by 0.13 eV on average and up to 0.5, 32 changes of volume by 0.6 Å³ and up to 3.8, with transition metals' the worst, and 18 bindings with a vacancy by 0.07 eV and up to 0.2, and all three heats at saturation were 0.3 to 0.7 eV too high; no compound was checked."}, "notes": ["One atom of Al took the place of one of Ti or N in a supercell of 72 atoms that repeats every 9.5 Å, and the atoms were relaxed in the fixed cell. Each of two unlike sites was calculated.", "No site between the atoms was calculated. Each relaxation kept its starting symmetry, so a lower form with less would have been missed. Zero-point motion and the entropy of vibrations are left out."], "values": {"replaces": "Ti", "heat_of_solution_from_its_element_eV": -1.26, "chemical_potential_of_the_replaced_atom_for_that_heat_from_its_element_eV": -2.86, "heat_of_solution_at_saturation_eV": 0.97, "change_of_volume_Å3_per_solute_atom": -2.0, "strongest_binding_with_a_neighbouring_vacancy_that_is_not_rare_at_that_chemical_potential_eV": -0.09, "that_vacancy_is_of": "Ti"}, "structure": {"cell": {"a": 4.232}, "sites": [["Ti", "4a", 0, 0, 0], ["N", "4b", 0.5, 0.5, 0.5]], "relaxed_in": "r²SCAN", "starting_structure": "a measured one from the Crystallography Open Database"}, "ground_state": {"method": "r²SCAN", "program": "dft", "energy_above_hull_meV_per_atom": 0, "magnetic_order": "none"}, "notes_on_the_results": {"notes": ["Its heat of solution on Ti is −1.26 eV, counted from fcc Al (space group Fm-3m), so dissolving it gives off heat. That is for the growth of the host that favours the solute most, with a chemical potential, counted from the element at 0 K, of −2.86 eV for Ti, in equilibrium with N₂ gas at 1000 K and 1 bar. It would be 6.32 eV on N, in the growth that favours each. So those differences aren't site preferences. In a growth in which the host is poorest in Ti, the Al prefers the site of Ti to that of N by 9.47 eV. In a growth in which the host is poorest in N, the Al prefers the site of Ti to that of N by 5.69 eV. At saturation the heat on Ti is 0.97 eV, with chemical potentials, counted from the elements at 0 K, of −0.34 eV for Al and −0.97 eV for Ti, in equilibrium with solid AlN from the Materials Project. The higher that is, the less dissolves.", "Relaxing moves the nearest atoms: 6 N by 0.07 Å inwards on average. By the cell's stress and the host's bulk modulus, each atom of Al would shrink the crystal by 2.0 Å³, or 21% of a mean atom's volume. No moment was put on the solute.", "Its binding energy with a vacancy of Ti at 2.99 Å is −0.09 eV, so they repel. There the Al, which is on Ti, moves 0.12 Å towards the empty site. With other neighbours it is −0.24 eV for N at 2.12 Å. Each is counted from the solute and the vacancy in cells of their own, with every cell corrected for its strain. A lone vacancy takes 0.17 eV on Ti and 2.02 eV on N, in the growth for which the heat of solution is given. A kind that takes over 0.3 eV more than the cheapest is rare, and its binding doesn't count."]}, "run_times": {"this_property": ["Choice of a supercell: 6 s on 16 vCPUs (Intel Xeon).", "r²SCAN single point, 3 runs (2 atoms, 7,776 k-points): 40 to 46 s each on 4 vCPUs (Intel Xeon), summing to 2.1 min.", "r²SCAN single point, 12 runs: from 20 s (72 atoms, 3×3×3 k-mesh, spin-polarised) to 5.7 min (71 atoms, 6×6×6 k-mesh) on 16 vCPUs (AMD EPYC), summing to 20 min.", "r²SCAN relaxation in a fixed cell, 12 runs (3×3×3 k-mesh): from 17 s (72 atoms, 4 steps) to 98 s (71 atoms, 6 steps) on 16 vCPUs (AMD EPYC), summing to 8.2 min.", "Together these used 7.8 vCPU-hours.", "Its runs, timed or not, include those on the perfect crystal, but not any shared ones behind its elements' energies and its competing phases."]}}